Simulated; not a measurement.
{"formula": "ZnGa2VO6", "space_group": "C2/c", "property": "band gap", "method": {"name": "HSE06, without phonons or spin–orbit coupling", "program": "dft", "known_error": "In our tests on seven magnetic oxides of Ti or V, HSE06's gap was 0.9 to 2.2 eV wider than the measured one."}, "notes": ["HSE06's band edges were sought on its k-mesh, at points where the ground state's bands lie at or near their edges, and where its own levels pointed to a narrower gap. So a place that symmetry doesn't fix is usually taken from those bands, and is only rough.", "Excitations within a partly filled d shell can absorb light far below this gap.", "Coordinates of k are in the reciprocal axes of the conventional cell.", "The remaining notes are on the crystal's structure and ground state.", "r²SCAN+U can choose the wrong magnetic order, or give one to a crystal that really has none.", "A U can give moments to a compound with one d electron that really has none, as it does the metal SrVO₃, and VO₂, whose ions really pair."], "values": {"band_gap_eV": 2.94, "gap_type": "direct", "valence_top_at": "near k = (0, 0.54, 0)", "conduction_bottom_at": "near k = (0, 0.54, 0)", "least_direct_gap_eV": 2.94, "sizes_of_the_largest_moments_within_atomic_spheres_μB": {"V": 0.74}}, "structure": {"cell": {"a": 10.35, "b": 8.147, "c": 5.802, "beta": 111.09}, "sites": [["Zn", "4e", 0, 0.2039, 0.25], ["Ga", "8f", 0.2201, 0.089, 0.7616], ["V", "4e", 0, 0.5957, 0.25], ["O", "8f", 0.0889, 0.3925, 0.1352], ["O", "8f", 0.1434, 0.0452, 0.4294], ["O", "8f", 0.1455, 0.2975, 0.7471]], "relaxed_in": "r²SCAN+U (U = 1 eV on V)", "starting_structure": "a calculated one from the Alexandria database"}, "ground_state": {"method": "r²SCAN+U", "program": "dft", "energy_above_hull_meV_per_atom": 88, "band_gap_eV": 1.38, "magnetic_order": "ferromagnetic"}, "notes_on_the_results": {"notes": ["Both edges belong to the majority spin."]}, "run_times": {"this_property": ["HSE06 single point with band energies (20 atoms, 36 k-points, bands at 7 k-points, spin-polarised): 50 s on 16 vCPUs (AMD EPYC)."]}}